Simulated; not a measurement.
{"formula": "Ca2TiWO6", "space_group": "P2_1/c", "property": "dielectric response", "method": {"name": "r²SCAN+U (U = 1.4 eV on Ti and 3 eV on W) finite displacements for the vibrations and the Born charges, by forces and Berry phases, and HSE06 perturbation theory for the electronic permittivity, at 0 K, in its magnetic order and averaged over that order's domains", "program": "dft", "known_error": "In our tests of this method on magnetic insulators in which HSE06 gave a value, most of them with a U, the electronic permittivity was typically 5% from the measured one (12 crystals, whose mean errors reached 10%), and the static one typically 7% (15, many measured at room temperature, whose mean errors reached 21%), but no tested crystal had a moment on a 4d or 5d metal."}, "notes": ["Perturbation theory here doesn't take r²SCAN with spin, so the electronic permittivity is HSE06's, on the same structure.", "The indices and the reflectance, at normal incidence, hold well below the gap and above the vibrations, and the polarisability is by Clausius and Mossotti's relation. A single permittivity is a mean over directions, and the single index and the reflectance follow from the mean electronic permittivity. The principal indices are listed lowest first, and the birefringence is their spread.", "Tensors have x along a and y in the plane of a and b, and a Born tensor is that of the atom at its site's listed position, with a row for each direction of the field. An element's sites are numbered in the structure's order.", "The listed frequencies are harmonic, at Γ and transverse, with each degenerate set given once. Stability away from Γ wasn't calculated.", "The values leave out spin–orbit coupling.", "The remaining notes are on the crystal's structure and ground state.", "The gap in r²SCAN+U may be too narrow, but a U on Mo or W can also open a gap in a crystal that is really a metal.", "The magnetic orders were compared without spin–orbit coupling, which is strong on W, and can change which is lowest.", "r²SCAN+U can choose the wrong magnetic order, or give one to a crystal that really has none."], "caution": "Some of these results are doubtful; see the notes after them.", "structure": {"cell": {"a": 5.43, "b": 5.567, "c": 9.44, "beta": 125.44}, "sites": [["Ca", "4e", 0.2626, 0.0487, 0.7488], ["Ti", "2a", 0, 0, 0], ["W", "2d", 0.5, 0, 0.5], ["O", "4e", 0.1596, 0.0254, 0.2478], ["O", "4e", 0.2444, 0.7165, 0.0481], ["O", "4e", 0.3397, 0.2068, 0.0458]], "relaxed_in": "r²SCAN+U (U = 1.4 eV on Ti and 3 eV on W)", "starting_structure": "a calculated one from the Materials Project"}, "values": {"static_permittivity": 32.1, "electronic_permittivity": 8.03, "ionic_permittivity": 24.1, "refractive_index": 2.83, "principal_refractive_indices": [2.748, 2.837, 2.913], "birefringence": 0.164, "reflectance_below_the_gap": 0.229, "electronic_polarisability_Å3_per_formula_unit": 19.4, "static_permittivity_tensor": [[28.6, 0, -1.2], [0, 31.8, 0], [-1.2, 0, 36.0]], "electronic_permittivity_tensor": [[7.55, 0, -0.04], [0, 8.05, 0], [-0.04, 0, 8.48]], "born_charges_e": [{"site": "Ca", "mean": 2.5, "tensor": [[2.52, -0.01, -0.02], [-0.27, 2.53, 0.05], [0.01, 0.07, 2.46]]}, {"site": "Ti", "mean": 6.91, "tensor": [[6.67, -1.09, 1.08], [0.46, 7.19, -0.26], [-1.06, 0.07, 6.86]]}, {"site": "W", "mean": 4.76, "tensor": [[4.09, -1.06, -0.1], [-0.9, 4.88, 0.4], [0.22, -0.15, 5.31]]}, {"site": "O1", "mean": -2.8, "tensor": [[-1.77, 0.14, -0.05], [0.02, -1.65, -0.09], [0.31, 0.1, -4.98]]}, {"site": "O2", "mean": -2.7, "tensor": [[-2.94, 1.78, -0.39], [1.29, -3.55, 0.41], [0.1, 0.11, -1.62]]}, {"site": "O3", "mean": -2.83, "tensor": [[-3.18, -1.55, -0.05], [-1.73, -3.36, 0.14], [0, 0.17, -1.95]]}], "infrared_active_frequencies_cm-1": [100, 115, 138, 153, 156, 163, 178, 199, 210, 238, 252, 259, 264, 265, 294, 309, 309, 318, 328, 340, 351, 366, 373, 375, 418, 437, 471, 513, 523, 538, 543, 544, 553], "permittivity_that_each_adds": [0.04, 0.83, 0.05, 0.01, 0.12, 1.12, 1.82, 1.54, 0.14, 1.96, 3.91, 0.06, 1.37, 2.06, 0.1, 0.0, 0.95, 1.12, 0.37, 0.9, 1.24, 1.02, 0.54, 0.6, 0.0, 0.07, 0.0, 0.08, 0.22, 0.47, 0.15, 0.53, 0.67], "other_optical_frequencies_cm-1": [155, 164, 170, 191, 194, 209, 230, 231, 251, 281, 308, 341, 347, 358, 410, 420, 435, 452, 581, 599, 622, 716, 734, 755], "highest_polar_longitudinal_frequency_cm-1": 689}, "ground_state": {"method": "r²SCAN+U", "program": "dft", "energy_above_hull_meV_per_atom": 51, "magnetic_order": "antiferromagnetic"}, "notes_on_the_results": {"notes": ["Of the 24.1 that the ions add to the mean permittivity, 3.91 comes from the vibration at 252 cm⁻¹ (kinetic energy 55% O, 23% W, 12% Ti and 10% Ca), 2.06 from that at 265 cm⁻¹ (67% O and 21% W) and 1.96 from that at 238 cm⁻¹ (52% O and 32% Ti). The lowest vibration that adds 0.1 or more is at 115 cm⁻¹ (74% W and 15% O), and adds 0.83. The polar vibrations' mean frequency, weighted by what each adds and taken over inverse squares, is 238 cm⁻¹.", "The lowest optical vibration's kinetic energy is 59% W, 19% O and 15% Ca, and the highest one's 100% O.", "Where the gap without exact exchange is narrow or closed, as it is here, HSE06's electronic permittivity can be far off.", "The structure's symmetry forbids piezoelectricity.", "For comparison, the crystal was relaxed again and calculated wholly in PBEsol, with a U of 6.2 eV on W. Its volume there is 0.9% smaller. Its gap on the k-mesh is then 1.45 eV. That gives a mean electronic permittivity of 6.22 and a static one of 30.7, with the lowest vibration at 96 cm⁻¹. That relaxation, and any run in PBEsol with phonons or Berry phases, count in this record's times, but not in its values.", "The remaining notes are on the crystal's structure and ground state.", "The lowest calculated mixture of competing phases rests on the fitted energy of W, with which that metal's compounds are usually off by 0.1 eV for each of its atoms, and seldom by over 0.3. Alloys and other metal-rich compounds of W are left out in r²SCAN+U, and one of them might lower the mixture."]}, "run_times": {"this_property": ["r²SCAN+U finite-difference Γ-point phonons with their ground state (40 atoms, 48 k-points, spin-polarised): 2.2 h on 16 vCPUs (Intel Xeon).", "r²SCAN+U single point with Berry-phase polarisation, 61 runs (40 atoms, 5×5×5 k-mesh, spin-polarised): 50 s to 9.8 min each on 16 vCPUs, summing to 5.5 h.", "HSE06 single point (40 atoms, 16 k-points, spin-polarised): 23 min on 16 vCPUs (Intel Xeon).", "HSE06 DFPT permittivity and Born charges with their ground state (40 atoms, 16 k-points, further k-points of its own for the field's response, spin-polarised): 69 min on 32 vCPUs (Intel Xeon).", "PBEsol+U single point, 3 runs (40 atoms, spin-polarised): from 22 s (3×3×3 k-mesh) to 91 s (90 k-points) on 16 vCPUs (Intel Xeon), summing to 2.4 min.", "PBEsol+U search for the lowest filling of the orbitals (40 atoms, 8 k-points, spin-polarised, light settings): 7.2 min on 4 vCPUs (Intel Xeon).", "PBEsol+U relaxation (40 atoms, 3×3×3 k-mesh, spin-polarised, 7 steps): 57 s on 16 vCPUs (Intel Xeon).", "PBEsol+U single point with band energies, 3 runs (40 atoms, 90 k-points, spin-polarised): from 41 s (bands at 15 k-points) to 77 s (bands at 69 k-points) on 16 vCPUs (Intel Xeon), summing to 2.8 min.", "PBEsol+U DFPT Γ-point phonons, permittivity and Born charges with their ground state (40 atoms, 36 k-points, further k-points of its own for the field's response, spin-polarised): 10 min on 16 vCPUs (Intel Xeon).", "Together these used 172 vCPU-hours."]}}